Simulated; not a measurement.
{"formula": "NiRhTaO6", "space_group": "P4_2nm", "property": "refractive index and optical absorption", "method": {"name": "r²SCAN+U by independent particles, moved to HSE06's gap, without excitons, local fields, phonons or spin–orbit coupling", "program": "dft", "known_error": "We have no test on magnets, and in our tests on 54 other crystals with direct gaps over 1.2 eV, it missed the refractive index measured below the gap by 3% on average."}, "notes": ["Spin–orbit coupling, which is left out, may change the gap and this spectrum.", "The onsets share the error of HSE06's gap. In our tests on 44 magnetic insulators of 3d metals, HSE06 missed the measured gap, mostly an edge of absorption, by 0.7 eV on average, and was usually too wide.", "The remaining notes are on the crystal's structure and ground state.", "The magnetic orders were compared without spin–orbit coupling, which is strong on Rh, and can change which is lowest.", "r²SCAN+U can choose the wrong magnetic order, or give one to a crystal that really has none."], "caution": "Some of these results are doubtful; see the notes after them.", "structure": {"cell": {"a": 4.615, "c": 9.118}, "sites": [["Ni", "2a", 0, 0, 0], ["Rh", "2a", 0, 0, 0.3345], ["Ta", "2a", 0, 0, 0.6662], ["O", "4c", 0.1942, 0.1942, 0.5011], ["O", "4c", 0.1971, 0.1971, 0.1715], ["O", "4c", 0.207, 0.207, 0.8279]], "relaxed_in": "r²SCAN+U (U = 2.4 eV on Ni)", "starting_structure": "a calculated one from the Alexandria database"}, "values": {"refractive_index_at_long_wavelengths": 3.51, "electronic_permittivity": 12.3, "refractive_index_at_589_nm": 2.64, "refractive_index_at_589_nm_by_polarisation": {"across c": 2.55, "along c": 3.14}, "birefringence_at_long_wavelengths": 0.252, "birefringence_at_589_nm": 0.593, "abbe_number": null, "onset_of_direct_absorption_at_1_per_μm_eV": 1.16, "onset_above_band_gap_eV": 0.0, "onset_of_direct_absorption_at_10_per_μm_eV": 1.19, "direct_absorption_at_589_nm_per_μm": 46, "efficiency_of_an_ideal_solar_cell_0.5_μm_thick_by_direct_absorption_percent": 33.5}, "ground_state": {"method": "r²SCAN+U", "program": "dft", "energy_above_hull_meV_per_atom": 77, "magnetic_order": "antiferromagnetic"}, "notes_on_the_results": {"notes": ["Every transition is moved up by 0.76 eV, which makes the least direct gap 1.16 eV, as in HSE06. That is also its band gap.", "The transition across r²SCAN+U's least direct gap is weak: its Kane energy 2|p|²/m is 0.02 eV, as a mean over polarisations (0.03 across c and 0.01 along c). No transition at that point up to 3.0 eV higher has a mean Kane energy of 1 eV. But absorption is strong just above that gap, so the transition across the least direct gap doesn't describe the edge.", "Up to 8 eV, the mean ε₂, smoothed, has peaks of 16 at 1.6 eV and 7.8 at 6.4 eV.", "Light of 589 nm lies above the direct gap, so the index there is the real part of a complex one, which we haven't tested and which can change fast with the wavelength. The mean index doesn't rise from 656 nm to 486, where it is 3.56 and 2.31, so it has no Abbe number.", "Sunlight (AM1.5G) offers 41.8 mA/cm² above the band gap of 1.16 eV, of which a film 500 nm thick on a mirror, with no reflection at its front, absorbs 41.7. With only the radiative loss of a perfect absorber with that gap, a film's efficiency would be 33.5%. That is as uncertain as the absorption near the edge.", "The shift exceeds the gap that it corrects, so the strength of the absorption near the edge is uncertain. Where that absorption is strong, the index is uncertain too, even at long wavelengths. In a magnet one shift for all transitions is crude, and those within an ion's own shell, which colour many such crystals, are missing.", "HSE06 can hold up moments and open a false gap in a compound of a 4d or 5d metal that is really a metal, as many ruthenates and molybdates are.", "The remaining notes are on the crystal's structure and ground state.", "The crystal has moments on Rh, which has no U, and in our tests on such compounds the gap in r²SCAN+U was typically a third of HSE06's."]}, "run_times": {"this_property": ["HSE06 single point with band energies (36 atoms, 32 k-points, bands at 5 k-points, spin-polarised): 1.8 min on 32 vCPUs (AMD EPYC).", "r²SCAN+U single point with independent-particle optics, 2 runs (36 atoms, 100 k-points, spin-polarised): 75 s (1 k-point for the optics, 101 empty bands) and 26 min (152 empty bands) on 16 vCPUs (AMD EPYC).", "Together these used 8.4 vCPU-hours."]}}